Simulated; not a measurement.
{"formula": "Li2CaAl2Ge2", "space_group": "R-3m", "property": "relaxed structure and formation energy", "method": {"name": "r²SCAN", "program": "dft", "known_error": "On alloys and other crystals with few anions or none in our tests, it missed measured formation enthalpies by 0.05 eV per atom and volumes by 1.5% on average. Its competing phases and elements may have used any of our builds. Put on one zero, their energies agreed within 0.13 meV per atom in nine of ten, but about one magnetic run in fifty ended in another state."}, "notes": ["A learned potential took the relaxation's first steps, and DFT finished it. No distortion of lower symmetry was looked for, except any that an order of spins or orbitals brings, so the crystal may be unstable against one.", "The hull is built from a list of measured and predicted phases of these elements, in the same method. Most of those were relaxed by a learned potential and then loosely by DFT, which in a few left the potential's cell as it was.", "The states at the Fermi level are averaged over about 0.1 eV.", "The formation energy is relative to bcc Li, fcc Ca, fcc Al and diamond Ge.", "Our list of phases has no other structure of this formula, so none was compared."], "structure": {"cell": {"a": 4.258, "c": 24.678}, "sites": [["Li", "6c", 0, 0, 0.1483], ["Ca", "3a", 0, 0, 0], ["Al", "6c", 0, 0, 0.4431], ["Ge", "6c", 0, 0, 0.2567]], "relaxed_in": "r²SCAN", "before_relaxation": {"source": "a calculated one from the Alexandria database", "space_group": "R-3m", "cell": {"a": 4.295, "c": 24.579}, "sites": [["Li", "6c", 0, 0, 0.1477], ["Ca", "3a", 0, 0, 0], ["Al", "6c", 0, 0, 0.4429], ["Ge", "6c", 0, 0, 0.2573]]}}, "values": {"formation_energy_eV_per_atom": -0.446, "energy_above_hull_meV_per_atom": 17, "cohesive_energy_eV_per_atom": 3.33, "band_gap_eV": 0.0, "states_at_fermi_level_per_eV_per_atom": 0.12, "unenhanced_sommerfeld_coefficient_mJ_per_K2_per_mol_of_atoms": 0.29, "density_g_per_cm3": 3.26, "volume_Å3_per_atom": 18.45, "magnetic_order": "none", "dimensions_of_bonding": 3, "is_polar": false, "nearest_neighbours_Å": {"Al–Ge": 2.59, "Li–Li": 2.62, "Ca–Ge": 3.1}, "neighbours": {"Li": "3 Li at 2.62 Å, 6 Al (3 at 2.64 and 3 at 3.08 Å) and 4 Ge (1 at 2.67 and 3 at 3.03 Å)", "Ca": "6 Ge at 3.10 Å [octahedron, angles 87 to 93°]", "Al": "3 Ge at 2.59 Å, 6 Li (3 at 2.64 and 3 at 3.08 Å) and 1 Al at 2.81 Å", "Ge": "3 Al at 2.59 Å, 4 Li (1 at 2.67 and 3 at 3.03 Å) and 3 Ca at 3.10 Å"}, "shortest_distances_of_other_pairs_Å": {"Ca–Al": 3.66, "Li–Ca": 3.66}, "lowest_mixture_of_other_formulas": [{"formula": "LiAlGe", "space_group": "F-43m", "share_of_atoms": 0.429, "formation_energy_eV_per_atom": -0.359, "structure_is_from": "the Materials Project"}, {"formula": "LiCa2AlGe2", "space_group": "Pmc2_1", "share_of_atoms": 0.429, "formation_energy_eV_per_atom": -0.659, "structure_is_from": "our own calculations"}, {"formula": "LiAl", "space_group": "Fd-3m", "share_of_atoms": 0.143, "formation_energy_eV_per_atom": -0.193, "structure_is_from": "the Materials Project"}], "energy_above_that_mixture_meV_per_atom": 17}, "notes_on_the_results": {"notes": ["The relaxed crystal is itself among the listed phases, one from Alexandria.", "No moments survive from a start with parallel spins.", "Its electrons could fill whole bands, but these overlap the next by at least 0.74 eV."]}, "run_times": {"relaxation_and_ground_state": ["The learned potential PET-MAD, first guess at the structure, which DFT may not use (7 atoms): 19 s on 4 vCPUs (AMD EPYC).", "r²SCAN single point, 4 runs (7 atoms): from 5 s (256 k-points, light settings) to 16 s (256 k-points, spin-polarised, light settings) on 4 vCPUs (Intel Xeon), summing to 41 s.", "r²SCAN relaxation (7 atoms, 392 k-points, 4 steps): 12 s on 4 vCPUs (Intel Xeon).", "r²SCAN single point with band energies (7 atoms, 392 k-points, bands at 208 k-points): 16 s on 4 vCPUs (Intel Xeon).", "Together these used 5.9 vCPU-minutes."]}}